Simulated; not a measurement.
{"formula": "Mg14MnCrO16", "space_group": "Pmmm", "property": "magnetic ground state among collinear orders", "method": {"name": "r²SCAN+U (U = 1.7 eV on Mn and 1 eV on Cr)", "program": "dft", "known_error": "On oxides and halides with a U in our tests, it told rightly whether a magnet has a net moment or is an antiferromagnet in 158 of 184, missed measured ordered moments by 0.3 μB on average, and gave an order to 10 of 11 that really have none. Its competing phases and elements may have used any of our builds. Put on one zero, their energies agreed within 0.13 meV per atom in nine of ten, but about one magnetic run in fifty ended in another state."}, "notes": ["The moments are spins alone, and a site's is that within a sphere whose radius is about 0.4 of its atom's shortest bond.", "A label such as O6 counts that element's sites, in the structure's order.", "In our tests on oxides, the gap in r²SCAN with a U missed measured ones by 0.5 eV on average, and was about as often too wide as too narrow."], "caution": "Some of these results are doubtful; see the notes after them.", "structure": {"cell": {"a": 4.22, "b": 8.42, "c": 8.57}, "sites": [["Mg", "1a", 0, 0, 0], ["Mg", "1e", 0, 0.5, 0], ["Mg", "2o", 0.5, 0.2501, 0], ["Mg", "2p", 0.5, 0.2518, 0.5], ["Mg", "2s", 0.5, 0, 0.2474], ["Mg", "2t", 0.5, 0.5, 0.2461], ["Mg", "4u", 0, 0.252, 0.2464], ["Mn", "1c", 0, 0, 0.5], ["Cr", "1g", 0, 0.5, 0.5], ["O", "1b", 0.5, 0, 0], ["O", "1d", 0.5, 0, 0.5], ["O", "1f", 0.5, 0.5, 0], ["O", "1h", 0.5, 0.5, 0.5], ["O", "2m", 0, 0.2478, 0], ["O", "2n", 0, 0.257, 0.5], ["O", "2q", 0, 0, 0.2438], ["O", "2r", 0, 0.5, 0.2346], ["O", "4v", 0.5, 0.2498, 0.2512]], "relaxed_in": "r²SCAN+U (U = 1.7 eV on Mn and 1 eV on Cr)", "starting_structure": "a calculated one from the Materials Project"}, "values": {"magnetic_order": "antiferromagnetic", "kind_of_order_is_decided_in_this_method": true, "net_moment_μB_per_formula_unit": 0.0, "site_moments_μB": {"Mn": [4.14, -4.14], "Cr": [3.12, -3.12], "O6": [0.05, -0.05], "O7": [0.04, -0.04], "O8": [0.04, -0.04]}, "list_of_orders": [{"order": "spins opposed in half of the Cr–Mn pairs at 4.21 Å, all of the Mn–Mn pairs at 4.23 Å, none of the Cr–Cr pairs at 4.23 Å and none of the Mn–Mn pairs at 8.56 Å", "energy_meV_per_magnetic_atom": -10.1}, {"order": "the ground state's order (spins opposed in none of the Cr–Mn pairs at 4.21 Å, all of the Mn–Mn pairs at 4.23 Å, all of the Cr–Cr pairs at 4.23 Å and all of the Mn–Mn pairs at 8.56 Å)", "energy_meV_per_magnetic_atom": -9.9}, {"order": "spins opposed in none of the Cr–Mn pairs at 4.21 Å, all of the Mn–Mn pairs at 4.23 Å, all of the Cr–Cr pairs at 4.23 Å and none of the Mn–Mn pairs at 8.56 Å", "energy_meV_per_magnetic_atom": -9.9}, {"order": "spins opposed in all of the Cr–Mn pairs at 4.21 Å, all of the Mn–Mn pairs at 4.23 Å, all of the Cr–Cr pairs at 4.23 Å and none of the Mn–Mn pairs at 8.56 Å", "energy_meV_per_magnetic_atom": -4.3}, {"order": "parallel spins", "energy_meV_per_magnetic_atom": 0}, {"order": "Cr opposed to Mn (spins opposed in all of the Cr–Mn pairs at 4.21 Å, none of the Mn–Mn pairs at 4.23 Å, none of the Cr–Cr pairs at 4.23 Å and none of the Mn–Mn pairs at 8.56 Å)", "energy_meV_per_magnetic_atom": 4.9}]}, "ground_state": {"method": "r²SCAN+U", "program": "dft", "energy_above_hull_meV_per_atom": 47}, "notes_on_the_results": {"notes": ["By their coarse meshes of k-points, the list's energies can be several meV off.", "The lowest calculated mixture of competing phases rests on the fitted energy of Mn, with which that metal's compounds are usually off by 0.1 eV for each of its atoms, and seldom by over 0.3. Alloys and other metal-rich compounds of Mn are left out in r²SCAN+U, and one of them might lower the mixture.", "Spins are opposed in all of the Cr–Cr pairs at 4.22 Å and in all of the Mn–Mn pairs at 4.22 Å. The spins form alternating (101) layers, 3.8 Å apart. The pairs that O bridges at over 140° are Cr–O–Mn at 4.21 Å (180°), all parallel; Cr–O–Cr at 4.22 Å (180°), all opposed; and Mn–O–Mn at 4.22 Å (180°), all opposed.", "This is the lowest state found from 13 collinear starts. The list's distances and energies, per Mn or Cr atom, are from rougher runs with fewer k-points, on the structure relaxed from parallel spins. With the two compared states relaxed and with the full k-points, this state lies 10.5 meV per Mn or Cr atom below parallel spins. The order that is lowest in the list ends 0.3 meV per Mn or Cr atom above this one. In rougher runs, whose k-points may differ, another magnetic order lies only 0.2 meV per Mn or Cr atom below the one that is given, and has a gap in r²SCAN+U that is about 0.5 eV narrower. The list leaves out further states, from −7.6 up.", "The electrons with a U may settle in several states, and this is the lowest that a search found in this cell."]}}